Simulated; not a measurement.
{"formula": "K4NaCuO2S", "space_group": "P4/mmm", "property": "effective masses", "method": {"name": "r²SCAN+rVV10 without spin–orbit coupling or phonons, as the bare bands' conductivity masses, averaged over each edge's carriers at 300 K", "program": "The DFT code and BoltzTraP2 26.3.1"}, "notes": ["A carrier's mass is the harmonic mean over directions.", "The distance to the next band is the least at one k-point, among the states within 0.1 eV of the edge.", "Values are capped at 50 mₑ. A heavier mass is only rough, and the interpolation's noise can make it far too light.", "The remaining notes are on the crystal's structure and ground state.", "r²SCAN binds monovalent Cu in oxides too weakly against divalent Cu and the metal, by about 0.1 eV for each Cu atom in our test against measurement. So it makes Cu₂O unstable against CuO and Cu, though the real one is stable.", "r²SCAN+rVV10 puts Cu's and Ag's filled d levels too high, so such a compound's gap is typically 0.6 to 1.1 eV too narrow, and can close."], "caution": "Some of these results are doubtful; see the notes after them.", "values": {"electron_mass_mₑ": 0.7, "electron_masses_by_direction_mₑ": {"in the ab plane": 0.88, "along c": 0.49}, "electron_density_of_states_mass_mₑ": 0.69, "effective_density_of_conduction_states_at_300_K_per_cm3": 1.4e+19, "conduction_bottom_at": "Γ", "distance_to_the_next_conduction_band_eV": 1.57, "hole_mass_mₑ": 5.5, "hole_masses_by_direction_mₑ": {"in the ab plane": 3.7, "along c": "over 50"}, "hole_density_of_states_mass_mₑ": 11, "effective_density_of_valence_states_at_300_K_per_cm3": 9.5e+20, "valence_top_at": "Z", "distance_to_the_next_valence_band_eV": 0.0}, "structure": {"cell": {"a": 5.275, "c": 7.992}, "sites": [["K", "4i", 0, 0.5, 0.2447], ["Na", "1a", 0, 0, 0], ["Cu", "1b", 0, 0, 0.5], ["O", "2g", 0, 0, 0.277], ["S", "1c", 0.5, 0.5, 0]], "relaxed_in": "r²SCAN+rVV10", "starting_structure": "a calculated one from the Open Quantum Materials Database"}, "ground_state": {"method": "r²SCAN+rVV10", "program": "dft", "energy_above_hull_meV_per_atom": 38, "magnetic_order": "none"}, "notes_on_the_results": {"notes": ["Holes, whose edge lies at Z: 3.72 mₑ in the ab plane and 140 along c, with a harmonic mean of 5.51. Their density-of-states mass, with all bands and valleys, is 11.3 mₑ. Two bands meet at the edge, to within 5 meV.", "The gap of these bands, 1.46 eV, is well under HSE06's with spin–orbit coupling, 2.63, so their edges may be other states than the real ones, or have other shapes."], "on_the_method": {"known_error": "We have no test on bands as narrow as its holes', whose masses depend strongly on the functional, and whose real carriers often hop as small polarons."}}, "run_times": {"this_property": ["r²SCAN+rVV10 single point with band energies, 2 runs (9 atoms, 36 k-points): 7 s (bands at 1 k-point) and 13 s (bands at 39 k-points) on 4 vCPUs (Intel Xeon).", "r²SCAN+rVV10 single point with band energies, 4 runs (9 atoms, 36 k-points): from 9 s (bands at 129 k-points) to 24 s (bands at 320 k-points) on 16 vCPUs (Intel Xeon), summing to 58 s.", "BoltzTraP2, band interpolation and Boltzmann transport (9 atoms, 3 bands, 288 irreducible k-points): 4 s on 4 vCPUs (AMD EPYC).", "Together these used 17 vCPU-minutes."]}}